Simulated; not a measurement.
{"series": "Exchange of acac in M(acac)2 with NH3, in the gas", "what_changes": "the central atom, M", "about": "These values are gathered from the members' own records, and the series may have further members that aren't given here. A pair of members is compared in the methods that have both. The methods disagree on it if two put it in opposite orders, each by more than any stated margin, and it's otherwise too close to tell if one is within that margin. Signs are counted likewise. A percentage is null where the mean size is within the margin. Agreement between methods doesn't show that they're right.", "quantities": [{"quantity": "the reaction's enthalpy at 298 K, in kJ/mol", "methods_and_checks": ["Single points, in Gaussian bases, on PBE0-D3(BJ) structures, with shared vibrational and spin–orbit terms. CCSD(T) is in a triple-zeta basis, with MP2's correction to quadruple zeta. A member may never have been made. The check that follows covers only the members that are marked as within it. On 30 measured exchange enthalpies (nearly all the mean, per ligand, of replacing all of a centre's halides, methyls or hydrides with HF or water), ωB97M-V is off by a mean of 5 kJ/mol (11%), and passes the marks that were set beforehand."], "members": [{"member": "Co(acac)2", "ωB97M-V": 156.1, "PBE0-D3(BJ)": 148.2, "r²SCAN-D4": 149.2, "ωB97M(2)": 159.0}, {"member": "Ni(acac)2", "note": "In ωB97M-V, Ni(acac)2 is a mixture of spins (⟨S²⟩ is 0.19, against 0.00 for a pure singlet), and its energy isn't corrected for that. In ωB97M-V the triplet of Ni(acac)2 is only 4 kJ/mol higher, which is too little to be sure of its spin. Its own record has more doubts. ", "ωB97M-V": 126.6, "PBE0-D3(BJ)": 116.0, "r²SCAN-D4": 135.4, "ωB97M(2)": 158.2, "CCSD(T)": 145.2}, {"member": "Pd(acac)2", "ωB97M-V": 166.5, "PBE0-D3(BJ)": 160.7, "r²SCAN-D4": 171.9, "ωB97M(2)": 176.9, "CCSD(T)": 171.4}, {"member": "Pt(acac)2", "ωB97M-V": 163.8, "PBE0-D3(BJ)": 153.8, "r²SCAN-D4": 155.4, "ωB97M(2)": 169.7, "CCSD(T)": 163.3}, {"member": "Cu(acac)2", "ωB97M-V": 108.4, "PBE0-D3(BJ)": 100.2, "r²SCAN-D4": 100.7, "ωB97M(2)": 102.1}, {"member": "Zn(acac)2", "ωB97M-V": 112.3, "PBE0-D3(BJ)": 107.6, "r²SCAN-D4": 112.8, "ωB97M(2)": 115.9, "CCSD(T)": 123.6}], "agreement": {"margin": 4.0, "all methods": {"on_each_member's_sign": {"agree": 6, "disagree": 0}, "on_each_pair's_order": {"agree": 12, "disagree": 0, "too_close_to_tell": 3}}, "PBE0-D3(BJ) against ωB97M-V": {"on_each_member's_sign": {"agree": 6, "disagree": 0}, "on_each_pair's_order": {"agree": 13, "disagree": 0, "too_close_to_tell": 2}, "mean_difference": -7.87, "mean_absolute_difference_as_percent_of_the_mean_size": 5.7, "mean_absolute_difference_in_changes_between_members_as_percent_of_their_mean_size": 8.9}, "r²SCAN-D4 against ωB97M-V": {"on_each_member's_sign": {"agree": 6, "disagree": 0}, "on_each_pair's_order": {"agree": 13, "disagree": 0, "too_close_to_tell": 2}, "mean_difference": -1.38, "mean_absolute_difference_as_percent_of_the_mean_size": 4.5, "mean_absolute_difference_in_changes_between_members_as_percent_of_their_mean_size": 28.0}, "ωB97M(2) against ωB97M-V": {"on_each_member's_sign": {"agree": 6, "disagree": 0}, "on_each_pair's_order": {"agree": 12, "disagree": 0, "too_close_to_tell": 3}, "mean_difference": 8.02, "mean_absolute_difference_as_percent_of_the_mean_size": 7.3, "mean_absolute_difference_in_changes_between_members_as_percent_of_their_mean_size": 45.2}, "CCSD(T) against ωB97M-V": {"on_each_member's_sign": {"agree": 4, "disagree": 0}, "on_each_pair's_order": {"agree": 5, "disagree": 0, "too_close_to_tell": 1}, "mean_difference": 8.57, "mean_absolute_difference_as_percent_of_the_mean_size": 6.2, "mean_absolute_difference_in_changes_between_members_as_percent_of_their_mean_size": 31.9}}}]}